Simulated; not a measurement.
{"formula": "K3Cr11S18", "space_group": "C2/m", "property": "relaxed structure and formation energy", "method": {"name": "r²SCAN", "program": "dft", "known_error": "On compounds other than oxides and halides in our tests, it missed measured formation enthalpies by 0.06 eV per atom and volumes by 1.6% on average. Its competing phases and elements may have used any of our builds. Put on one zero, their energies agreed within 0.13 meV per atom in nine of ten, but about one magnetic run in fifty ended in another state."}, "notes": ["A learned potential took the relaxation's first steps, and DFT finished it. No distortion of lower symmetry was looked for, except any that an order of spins or orbitals brings, so the crystal may be unstable against one.", "The hull is built from a list of measured and predicted phases of these elements, in the same method. Most of those were relaxed by a learned potential and then loosely by DFT, which in a few left the potential's cell as it was.", "In our tests the cohesive energies of 22 transition metals missed by 0.4 eV per atom on average, and a compound carries its elements' errors in proportion.", "A label such as K1 counts that element's sites, in the structure's order.", "The formation energy is relative to bcc K, antiferromagnetic bcc Cr and orthorhombic S₈.", "Our list of phases has no other structure of this formula, so none was compared.", "Its gap is called direct or indirect in the zone of the magnetic cell, which is twice as large as the crystal's primitive cell and folds its bands.", "r²SCAN can choose the wrong magnetic order, or give one to a crystal that really has none."], "caution": "Some of these results are doubtful; see the notes after them.", "structure": {"cell": {"a": 21.28, "b": 3.508, "c": 16.439, "beta": 99.82}, "sites": [["K", "2a", 0, 0, 0], ["K", "4i", 0.3046, 0, 0.4074], ["Cr", "2d", 0, 0.5, 0.5], ["Cr", "4i", 0.0308, 0, 0.7527], ["Cr", "4i", 0.0899, 0, 0.3663], ["Cr", "4i", 0.2079, 0, 0.0713], ["Cr", "4i", 0.3328, 0, 0.1792], ["Cr", "4i", 0.3488, 0, 0.7761], ["S", "4i", 0.076, 0, 0.2178], ["S", "4i", 0.0787, 0, 0.5075], ["S", "4i", 0.1357, 0, 0.7266], ["S", "4i", 0.2064, 0, 0.9241], ["S", "4i", 0.2267, 0, 0.2183], ["S", "4i", 0.3327, 0, 0.6239], ["S", "4i", 0.3657, 0, 0.9259], ["S", "4i", 0.4379, 0, 0.1512], ["S", "4i", 0.4955, 0, 0.6469]], "relaxed_in": "r²SCAN", "before_relaxation": {"source": "a calculated one from the Materials Project", "space_group": "C2/m", "cell": {"a": 21.35, "b": 3.51, "c": 16.523, "beta": 99.8}, "sites": [["K", "2a", 0, 0, 0], ["K", "4i", 0.3046, 0, 0.4064], ["Cr", "2d", 0, 0.5, 0.5], ["Cr", "4i", 0.0307, 0, 0.7538], ["Cr", "4i", 0.0914, 0, 0.3705], ["Cr", "4i", 0.2052, 0, 0.0695], ["Cr", "4i", 0.334, 0, 0.1798], ["Cr", "4i", 0.3477, 0, 0.7775], ["S", "4i", 0.0776, 0, 0.2228], ["S", "4i", 0.0787, 0, 0.5099], ["S", "4i", 0.1352, 0, 0.7269], ["S", "4i", 0.2074, 0, 0.9242], ["S", "4i", 0.2273, 0, 0.2159], ["S", "4i", 0.3322, 0, 0.6254], ["S", "4i", 0.3675, 0, 0.9262], ["S", "4i", 0.4387, 0, 0.1507], ["S", "4i", 0.495, 0, 0.6467]]}}, "values": {"formation_energy_eV_per_atom": -1.169, "energy_above_hull_meV_per_atom": 0, "cohesive_energy_eV_per_atom": 4.11, "band_gap_eV": 1.34, "gap_is_direct": false, "least_direct_gap_eV": 1.42, "density_g_per_cm3": 3.48, "volume_Å3_per_atom": 18.89, "magnetic_order": "antiferromagnetic", "kind_of_order_is_decided_in_this_method": true, "net_moment_μB_per_formula_unit": 0.0, "dimensions_of_bonding": 3, "is_polar": false, "nearest_neighbours_Å": {"Cr–S": 2.34, "K–S": 3.16}, "neighbours": {"K1": "10 S (4 at 3.40, 4 at 3.48 and 2 at 3.67 Å) and 2 K at 3.51 Å", "K2": "8 S at 3.16 to 3.51 Å and 2 K at 3.51 Å", "Cr1 and Cr6": "6 S at 2.36 to 2.47 Å [CrS₆ octahedron, angles 85 to 96°]", "Cr2, Cr3, Cr4 and Cr5": "6 S at 2.34 to 2.52 Å and 1 Cr at 2.93 to 2.95 Å [CrS₆ octahedron, angles 84 to 97°]", "S1": "4 Cr (2 at 2.36, 1 at 2.40 and 1 at 2.41 Å) and 1 K at 3.67 Å", "S2 and S7": "3 Cr at 2.36 to 2.43 Å and 2 K at 3.16 to 3.40 Å", "S3 and S8": "3 Cr at 2.34 to 2.38 Å and 2 K at 3.24 to 3.48 Å", "S4 and S9": "5 Cr at 2.41 to 2.52 Å", "S5": "4 Cr (1 at 2.38, 2 at 2.39 and 1 at 2.45 Å) and 1 K at 3.26 Å", "S6": "3 Cr (2 at 2.39 and 1 at 2.47 Å) and 3 K (2 at 3.37 and 1 at 3.51 Å)"}, "shortest_distances_of_other_pairs_Å": {"K–Cr": 3.9}, "lowest_mixture_of_other_formulas": [{"formula": "KCr3S5", "space_group": "C2/m", "share_of_atoms": 0.562, "formation_energy_eV_per_atom": -1.182, "structure_is_from": "the Materials Project"}, {"formula": "KCr5S8", "space_group": "C2/m", "share_of_atoms": 0.438, "formation_energy_eV_per_atom": -1.146, "structure_is_from": "the Materials Project"}], "energy_above_that_mixture_meV_per_atom": -3}, "notes_on_the_results": {"notes": ["Through its 6 S, each Cr shares a face with 0 to 1 Cr, edges with 4 to 6 Cr, and corners with 2 to 6 Cr (Cr–S–Cr 129 to 133°). That count leaves out K.", "The relaxed crystal is itself among the listed phases, one from the Materials Project, and the Materials Project or the COD lists a sample in its space group.", "Without a U, the gap in r²SCAN of a compound with moments on an open d shell can be several times too narrow."]}, "run_times": {"relaxation_and_ground_state": ["The learned potential PET-OMat, first guess at the structure, which DFT may not use (32 atoms): 8 s on 4 vCPUs (Intel Xeon).", "r²SCAN single point, 74 runs: from 14 s (32 atoms, 40 k-points, spin-polarised, light settings) to 74 s (64 atoms, 48 k-points, spin-polarised) on 16 vCPUs (AMD EPYC), summing to 34 min.", "r²SCAN relaxation, 4 runs (spin-polarised): from 25 s (32 atoms, 20 k-points, 5 steps) to 56 s (32 atoms, 40 k-points, 5 steps) on 16 vCPUs (AMD EPYC), summing to 3.0 min.", "r²SCAN single point with band energies, 3 runs (64 atoms, 48 k-points, spin-polarised): from 1.9 min (bands at 30 k-points) to 3.0 min (bands at 39 k-points) on 16 vCPUs (AMD EPYC), summing to 7.5 min.", "Together these used 12 vCPU-hours."]}}